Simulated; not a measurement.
{"material": "amorphous Al₆₇Si₃₃ oxide", "nominal_atomic_percent": {"Al": 25.14, "O": 62.48, "Si": 12.38}, "how_its_cells_were_made": "The learned potential PET-MAD-S 1.6 cooled 6 melts of about 100 atoms (starting temperature 3600 to 4100 K) at 80 to 91 K/ps, with its pressure corrected to DFT's, to 45% of their starting temperature, and then to 300 K in a few ps. VASP, in r²SCAN+rVV10 without spin, then relaxed each glass's atoms and volume at 0 K. Springs kept the hot anions from pairing. So fast a quench leaves more disorder than a real glass has, and the composition may really crystallise or unmix.", "cell": "Number 6 of 6. One cell's values scatter about the glass's.", "atoms_in_the_cell": {"Al": 24, "O": 60, "Si": 12}, "structure": {"method": "A learned potential's quench, last relaxed in r²SCAN+rVV10 by our DFT code.", "cubic_cell_side_angstrom": 10.425, "positions_angstrom": {"Al": [[2.03, 2.09, 10.16], [9.4, 8.36, 2.67], [0.96, 5.43, 9.69], [5.87, 8.09, 6.83], [1.65, 7.27, 1.18], [4.98, 10.2, 4.38], [10.05, 10.35, 5.82], [8.27, 3.21, 2.15], [2.8, 8.12, 6.17], [0.6, 4.05, 3.62], [3.35, 5.04, 4.21], [1.92, 0.9, 3.99], [9.01, 1.03, 0.66], [0.21, 5.32, 6.64], [4.61, 8.75, 0.72], [6.79, 8.32, 2.11], [1.79, 0.55, 7.24], [8.89, 1.13, 8.05], [4.87, 5.82, 7.83], [8.66, 6.41, 0.37], [7.42, 9.21, 9.63], [2.64, 9.4, 9.24], [3.35, 4.49, 10.41], [8.11, 6.42, 8.2]], "O": [[7.18, 5.35, 0.55], [1.5, 8.98, 0.26], [8.23, 1.37, 2.27], [0.01, 6.39, 0.42], [9.36, 8.91, 6.46], [6.86, 3.89, 2.85], [0.93, 5.97, 8.06], [5.53, 7.17, 1.28], [0.41, 1.15, 0.38], [2.33, 9.23, 7.47], [8.73, 5.11, 9.2], [6.4, 9.32, 8.16], [9.66, 9.66, 1.38], [6.45, 6.58, 7.76], [5.36, 8.82, 3.15], [9.52, 7.52, 4.32], [3.52, 8.87, 4.67], [3.97, 10.35, 1.04], [1.61, 3.8, 9.96], [1.8, 5.42, 3.28], [4.83, 4.14, 7.39], [4.28, 3.68, 3.71], [6.46, 9.31, 0.65], [3.2, 7.95, 2.01], [1.55, 7.22, 5.35], [9.02, 6.35, 6.69], [0.51, 3.59, 6.68], [4.0, 8.45, 9.58], [2.66, 1.95, 6.64], [8.25, 7.32, 1.84], [5.29, 2.08, 1.84], [8.25, 7.65, 9.48], [4.73, 5.61, 9.62], [6.41, 0.78, 4.14], [9.17, 0.68, 4.55], [5.26, 1.44, 7.91], [4.29, 6.46, 3.99], [6.51, 3.39, 9.19], [7.92, 9.32, 3.17], [10.41, 5.28, 4.8], [2.42, 6.0, 0.22], [1.34, 0.04, 5.4], [1.35, 0.02, 2.62], [10.42, 0.68, 7.39], [1.48, 2.66, 4.36], [7.09, 7.85, 5.58], [3.7, 0.84, 3.56], [8.4, 0.28, 9.58], [2.69, 2.17, 1.4], [3.91, 2.98, 9.59], [4.72, 4.6, 1.35], [4.24, 7.23, 6.86], [9.81, 3.77, 2.53], [2.27, 0.72, 9.04], [8.93, 2.79, 8.33], [5.31, 9.86, 6.13], [7.63, 0.8, 6.91], [8.48, 2.84, 0.4], [0.65, 7.57, 2.67], [2.68, 4.58, 5.74]], "Si": [[6.17, 0.3, 7.25], [8.1, 3.58, 9.4], [0.7, 6.65, 4.1], [5.1, 2.98, 8.47], [3.99, 7.9, 3.42], [0.78, 10.16, 1.17], [7.89, 0.47, 3.63], [8.67, 7.68, 5.72], [3.91, 1.24, 1.91], [5.65, 5.74, 0.55], [5.34, 3.53, 2.55], [1.9, 3.19, 5.99]]}}, "density": {"method": "The volume that VASP's r²SCAN+rVV10 gave after the learned potential's quench.", "known_error": "It was 4% from the measured density (root mean square) in 45 oxide glasses and dense films.", "g_per_cm3": 2.85}, "thermal_conductivity": {"method": "Calculated by the harmonic theory of Allen and Feldman, in r²SCAN+rVV10 without spin, by our plane-wave PAW DFT code. That relaxed the cell's atoms again at its volume, to 0.003 eV/Å, and found its force constants by perturbation theory, at 500 eV and Γ. They were interpolated to 4×4×4 wavevectors, with the long-ranged forces of the Born charges. A mode's diffusivity sums its couplings to the others by the heat flux, and we gave that sum's delta function a Gaussian's standard deviation of 1.6 meV, which is four spacings of the lower half of the modes. The modes have Bose–Einstein statistics, and the structure is frozen at every temperature. Anharmonicity, the long free paths of sound waves, any electrons' heat and a film's interfaces are left out.", "known_error": "It usually reads low, and it failed its check on films. For about 55 bulk oxide glasses at room temperature, it gave a median 0.8 of the measured value, and 0.65 to 1.1 for eight in ten. About a quarter of those were measured as diffusivities, which we multiplied by our own heat capacities. For 19 oxide and nitride films the median was 0.8 too, but that range was 0.5 to 1.6, and it predicted the changes between one laboratory's films no better than assuming none. In–Zn and In–Ga–Zn oxides read 0.45 to 0.75, and no oxide of Hf or Zr could be checked. Other temperatures are nearly unchecked, and the cold values can be much lower still, as Si₃N₄'s was at 100 K.", "at_300_k_w_per_m_k": 1.13, "along_x_y_and_z_at_300_k_w_per_m_k": [1.1, 1.18, 1.1], "by_temperature_w_per_m_k": {"100 K": 0.456, "150 K": 0.7, "200 K": 0.886, "250 K": 1.02, "300 K": 1.13, "400 K": 1.26, "500 K": 1.34, "600 K": 1.4}}, "dielectric_response": {"method": "Perturbation theory in r²SCAN+rVV10 by our DFT code, on a shifted 2×2×2 mesh, with the ions' part from the harmonic modes at Γ. One soft mode can dominate that part in a cell.", "known_error": "These weren't themselves checked against measurements. In 356 oxide cells both constants were a median 2% above those of a method in VASP, whose static constant erred by about 25% against measured oxides. That one was 1.6 to 1.8 times too high for five of nine films with much La or Zr, and only 0.4 to 0.6 of the four highest measured constants, those of Nb₂O₅, SrTa₂O₆, LaLuO₃ and a bismuth borate.", "electronic_dielectric_constant": 2.58, "static_dielectric_constant": 6.68, "mean_born_charges_e": {"Al": 2.77, "O": -1.73, "Si": 3.13}}, "run_times": ["r²SCAN+rVV10 relaxation, perturbation theory with a field and Allen–Feldman sums in our DFT code (96 atoms): 394 s on 16 vCPUs (AMD EPYC)."]}